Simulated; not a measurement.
{"film": "amorphous In–Si oxide (In:Si = 14:1)", "defect": "an oxygen vacancy", "series": "Oxygen vacancies in amorphous In–Si oxide (In:Si = 14:1), from site to site", "method": "Plane-wave PAW DFT in our DFT code, at the one k-point (¼, ¼, ¼) and at the film's own fixed lattice. r²SCAN found the structures, with the middle of a smooth cutoff at 330 eV in the searches and then at 540 eV. HSE06, DD-PBE0 and HISS are single points at those structures, at 510 eV. DD-PBE0 has 1/ε∞ = 0.252 of exact exchange, by the film's calculated ε∞, and HISS is a double range-separated hybrid. An even number of electrons was relaxed without spin, and then tested for a lower magnetic state in r²SCAN, but in the hybrids only at saddles with a narrow gap. \"HSE06, relaxed\" is no single point, but has each structure converged again in HSE06. At each charge DFT relaxed starting structures about the site, and for a full shell that stayed there a learned potential proposed more. The lowest form at the site was taken, which needn't be the lowest in the cell. Where hops were searched, it then settled, step by step, into any lower minimum that it reaches with its electrons kept, either over less than 0.2 eV or, if that minimum is no hop away, by a way no higher than its lowest hop. Values are for the settled form unless they say otherwise. A vacancy lies at that O site of the perfect film which is left over when all O are matched to those by the least movement, so it can move while trapped electrons stay on some of the same metals. An ionised one often settles at another site, and its main level then includes that move. Annealing, which wasn't done, would let an ionised one find lower sites and the glass close up further about it, and so raise its levels. Where no other start held two electrons, some moved metals or an O by 1 to 3 Å to make room for them, and how fast such a form arises is unknown. A formation energy has the Fermi level at the conduction edge, counts O from ½O₂ and H from ½H₂ at rest, and has Kumagai and Oba's correction for a charge's images. A level (q/q′) is the Fermi level at which those charges tie. Levels are counted from the same method's conduction edge in the perfect cell, with its atoms at rest, so a negative one is in the gap and a positive one in the band. That edge is at Γ, from a 2×2×2 mesh. Electrons that spread over more than a quarter of the atoms are the band's, and give no value. Atoms' shares and charges, lengths and harmonic wavenumbers are r²SCAN's. A free energy adds the ideal gas and three modes for each atom that comes or goes, and no other change in the film's vibrations or edges. To see whether the glass itself had relaxed, each full shell's form was undone, with any missing O put back in the best of up to 25 holes. A form one hop away wasn't, and may include such a gain. It's the end of one of the lowest few hops, and others may end lower. A metal counts as bonded to O and to H within 2.65 and 2.45 Å for In and 2.15 and 1.95 Å for Si. A bond to O is broken or made if it passes that by 0.15 Å on both sides. Coordinates are in Å from the O, the vacant site, the H or the middle of two H.", "film's_making": "The film is modelled by 6 cubic and periodic cells of 152 atoms, with no surface and no hydrogen of their own. They're fully oxidised (In at +3, Si at +4), so no cation dopes them, and they have no carriers. A learned potential cooled each from a melt, at 30 K/ps from 1,900 to 700 K, at no pressure. Its cations began mixed at random, and cells so small can't show whether they would separate. 1 more of this film's cells was dropped for beginning to crystallise. r²SCAN relaxed the cells to zero pressure, though a cube keeps a shear stress, mostly of 1 to 2 GPa, and aged them: it put a vacancy (neutral, and +2) or a proton at each O, or a hydride beside each metal atom, relaxed, undid that and relaxed again, and kept forms that were over 0.04 eV lower with no O–O or metal–metal bond. A wider search can still find lower ones. A sputtered or ALD film isn't made so, and its structure may differ.", "known_errors": "A random sample of defects was repeated, across some tens of amorphous oxides of In or Sn with various other cations. At the same structures, 34 r²SCAN levels differed in VASP by 0.03 eV, and 70 formation energies by 0.05 (root mean squares; 2 and 4% of the gap). From each method's conduction edge, 136 levels lay on average 0.53 eV higher in r²SCAN than in the RPA with G₀W₀'s edge, and 0.38 higher in HSE06 (20 and 14% of G₀W₀'s gap). DD-PBE0's and HISS's differed from the RPA's by 2 and 4% of it (root mean squares), though their gaps are 19 and 23% wider. None of those was a one-electron level, or that of a hydroxyl's own search. The following tests are of the same methods in amorphous In–Ga–Zn oxides, and not in this film. At 34 sites r²SCAN's search was repeated with twice the effort and another seed. Of their 60 forms, 49 kept their energy within 0.05 eV. Seven came out lower, by up to 0.4 eV (about 30% of r²SCAN's gap), and four higher, by up to 0.75. Forms in five compositions were relaxed again in cells eight times as large, in r²SCAN at the lower cutoff and with no new search. Some bare vacancies then gave their electrons to the band, and fell by 0.4 to 1.5 eV (30% of r²SCAN's gap or more), so the small cell can hold forms that a film wouldn't. They were all three neutral ones whose filled level lay within 0.3 eV of the conduction edge, three of 13 from there to 0.7, and seven of nine at +1 within 0.6, but none of 13 deeper forms. With electrons kept at the defect, 39 levels moved by 0.05 eV (root mean square; 4% of that gap), and 81 formation energies by 0.06, but 20 others, in which more than five atoms move over 0.5 Å, by 0.18 (15%). Where the ionised vacancy barely stays at its site, how far it settles depends on the search. ", "lab_check": "Nothing that this method gives for defects in this film has been checked against measurements. Against six measured amorphous oxides with Sn or Mg, HSE06's gaps were on average 31% too narrow, and HISS's and DD-PBE0's 12 and 15% off (root mean squares). What follows is of the same method in oxides of In, Ga and Zn alone. We found no measured thermodynamic level or formation energy of this defect in an amorphous film, so those and their trends with composition are unchecked. In crystalline ZnO, each method makes the vacancy deep, with no stable +1 charge, as is observed. Its filled level's depth there was 32% (1.0 eV) less than its absorption peak's energy in HSE06, which misses our bar of 0.8 eV, and 9 to 11% less in DD-PBE0 and HISS. With no bar set, 53 neutral vacancies' filled levels in amorphous InGaZnO₄ were compared with the mean optical depths of states in two sorts of transistor, which were put down to vacancies only by comparison with DFT. On average HSE06's were 17 and 31% too shallow, DD-PBE0's 36 and 13% too deep, and HISS's within 15%. HSE06's gap of amorphous InGaZnO₄ is 21% under measured ones, and DD-PBE0's and HISS's are 8 to 9% over.", "cell": {"atoms": "In56 Si4 O92", "side_Å": 12.57, "film's_density_g/cm³": 6.66}, "site": "cell 3, site 81 (In4), an O that was chosen at random, apart from its cell's others", "that_O_in_the_perfect_film": {"its_metals_(and_how_many_O_each_has)": "In at 2.11 Å (6 O), In at 2.14 Å (4 O), In at 2.19 Å (6 O), In at 2.26 Å (6 O)", "Bader_charge_e": -1.27, "electron's_potential_energy_over_the_mean_at_O_eV": -0.48, "atoms_within_3.5_Å_xyz": "O 0.00 0.00 0.00; In 1.30 -1.51 -0.68; In -0.28 1.95 -0.84; In -2.07 -0.55 0.45; In 0.11 0.86 2.09; O -1.58 1.85 0.83; O -1.39 -0.61 2.48; O 2.96 -0.58 0.20; O 1.20 -2.40 1.41; O -2.83 0.32 -1.23; O -0.54 -2.83 -1.16; O 1.79 -0.42 -2.52; O 1.20 2.58 1.39; O -0.72 1.66 -2.85"}, "cell's_gap_eV": {"r²SCAN": 1.12, "HSE06": 2.11, "DD-PBE0": 2.82, "HISS": 3.08, "HSE06, relaxed": 2.18}, "calculated_static_permittivity_in_the_correction": 15.2, "charges": [{"charge": "+2", "starting_structures": "28, of which 7 went to another place or bonding", "film's_change": {"furthest_move": "O by 1.32 Å", "move_over_0.5_Å": "23 O, 1 Si and 6 In", "bonds_broken": "14 In–O and 1 Si–O", "bonds_made": "13 In–O and 1 Si–O"}, "atoms_within_3.5_Å_xyz": "O -0.81 -1.66 -0.94; In -2.08 -0.60 0.31; In 1.32 -1.63 -0.80; O -1.39 1.50 0.94; In -0.26 2.56 -0.46; O 2.63 -0.26 0.14; In 0.00 0.72 2.55; O -1.34 -0.84 2.34; O 1.03 -2.27 1.34; O 1.13 2.27 1.55; O 1.74 -0.36 -2.65; O -2.93 0.44 -1.23; O -0.72 2.14 -2.45", "formation_energy_eV": {"r²SCAN": 2.61, "HSE06": 2.72, "DD-PBE0": 3.36, "HISS": 3.97, "HSE06, relaxed": 2.78}, "of_which_the_images'_correction_in_r²SCAN_eV": 0.32, "a_lower_form_one_hop_away": {"hop": "the vacancy moves", "barrier_in_r²SCAN_eV": 0.44, "formation_energy_eV": {"r²SCAN": 1.8, "HSE06": 1.91, "DD-PBE0": 2.55, "HISS": 3.04, "HSE06, relaxed": 1.98}}}, {"charge": "+1", "starting_structures": "3, of which 3 gave electrons to the conduction band", "no_form": "r²SCAN found none here, and the hybrids weren't tried."}, {"charge": "0", "starting_structures": "35, of which 9 gave electrons to the conduction band", "trapped_electrons": {"of_the_highest_filled_level": "In with 3 O has 18% (and gains 0.57 e), In with 5 O has 11% (and gains 0.35 e), In with 5 O has 5% (and gains 0.15 e)", "closest_of_those_metals": "In–In at 3.31 Å, against 3.33 in the perfect film"}, "film's_change": {"furthest_move": "In by 0.37 Å"}, "atoms_within_3.5_Å_xyz": "In -0.04 1.66 -0.90; In 1.20 -1.41 -0.66; In -2.13 -0.52 0.45; In 0.13 0.89 2.18; O -1.46 1.67 0.83; O -1.34 -0.64 2.42; O 2.88 -0.47 0.22; O 1.16 -2.34 1.39; O -0.58 -2.80 -1.17; O 1.77 -0.40 -2.52; O -2.86 0.30 -1.25; O 1.25 2.56 1.46; O -0.74 1.63 -2.89", "trapped_electrons'_Kohn–Sham_level_eV": {"r²SCAN": -0.39, "HSE06": -0.83, "DD-PBE0": -1.47, "HISS": -1.26, "HSE06, relaxed": -0.89}, "formation_energy_eV": {"r²SCAN": 3.92, "HSE06": 3.71, "DD-PBE0": 3.74, "HISS": 4.28, "HSE06, relaxed": 3.7}, "a_lower_form_one_hop_away": {"hop": "the vacancy moves", "barrier_in_r²SCAN_eV": 0.79, "formation_energy_eV": {"r²SCAN": 2.57, "HSE06": 2.37, "DD-PBE0": 2.38, "HISS": 2.84, "HSE06, relaxed": 2.35}}}], "level_(+2/0)_from_the_conduction_edge_eV": {"r²SCAN": 0.66, "HSE06": 0.49, "DD-PBE0": 0.19, "HISS": 0.15, "HSE06, relaxed": 0.46}, "that_level_with_the_lower_forms_one_hop_away_eV": {"r²SCAN": 0.39, "HSE06": 0.23, "DD-PBE0": -0.08, "HISS": -0.1, "HSE06, relaxed": 0.18}, "stable_charge_at_the_conduction_edge,_before_any_hop": {"r²SCAN": "+2", "HSE06": "+2", "DD-PBE0": "+2", "HISS": "+2", "HSE06, relaxed": "+2"}, "those_methods_agree_on_it": true, "notes": ["At charge +2, the film doesn't go back once the defect is undone, but in r²SCAN stays 0.41 eV over where it began.", "At charge 0, r²SCAN's search found a way under 0.2 eV high on which it gives electrons to the conduction band.", "In DD-PBE0 and HISS, the other charge is the stable one after that hop."], "note_on_the_runs": "A run of rough relaxations has up to four, with the time of all and the steps of the longest.", "run_times": ["rough r²SCAN relaxations of a search, in our DFT code, 35 runs (151 to 152 atoms): 63 to 1,844 s each on 4 vCPUs (AMD EPYC, Intel Xeon).", "relaxations with a learned potential, and not DFT, 2 runs (151 atoms): 3 to 8 s each on one shared H100.", "r²SCAN relaxation and single point, in our DFT code, 4 runs (151 to 152 atoms): 143 to 269 s each on 8 vCPUs (AMD EPYC, Intel Xeon).", "single points in HSE06, DD-PBE0, HISS, with the search for lower states, in our DFT code, 2 runs (151 atoms): 39 to 49 s each on one H100.", "HSE06 relaxation and single point, in our DFT code, 2 runs (151 atoms): 20 to 21 s each on one H100.", "the molecule O₂ in each method, in our DFT code (2 atoms): 72 s on one H200.", "r²SCAN force constants by finite differences, in our DFT code (152 atoms): 175 s on 8 vCPUs (AMD EPYC).", "single points in HSE06, DD-PBE0, HISS, with the search for lower states, in our DFT code (152 atoms): 2,003 s on 16 vCPUs (Intel Xeon).", "HSE06 relaxation and single point, in our DFT code (152 atoms): 930 s on 16 vCPUs (Intel Xeon).", "single points in r²SCAN, HSE06, DD-PBE0, HISS, with the search for lower states, in our DFT code (152 atoms): 110 s on one H100.", "single points in HSE06, with the search for lower states, in our DFT code (152 atoms): 41 s on one H100."]}